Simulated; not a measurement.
{"formula": "ScBi", "space_group": "P6_3/mmc", "property": "electric field gradients and quadrupole couplings", "method": {"name": "r²SCAN+rVV10", "program": "dft", "known_error": "In our tests on 74 crystals, 83 quadrupole couplings of various elements lay typically 10% from the measured ones, and within 25% four times in five, though small ones can be far off."}, "notes": ["The gradients are for atoms at rest. Vzz is the tensor's principal value of largest size. A coupling is the size of eQVzz/h, for the isotope's tabulated quadrupole moment Q (Stone, IAEA, INDC(NDS)-0833, 2021, and for Bi arXiv:2503.19488). The gradients are calculated with harder PAW data than usual, which can change the gradients at elements other than Bi by about a tenth.", "Spin–orbit coupling is left out, which can move the gradients at and beside Bi. In our tests it moved some heavy elements' by next to nothing, and Bi's in Bi₂Se₃ by over half."], "caution": "Some of these results are doubtful; see the notes after them.", "structure": {"cell": {"a": 4.232, "c": 7.036}, "sites": [["Sc", "2a", 0, 0, 0], ["Bi", "2c", "1/3", "2/3", 0.25]], "relaxed_in": "r²SCAN+rVV10", "starting_structure": "a calculated one from the Alexandria database"}, "values": {"sites": {"Sc": {"Vzz_1e21_V_per_m2": -2.34, "asymmetry": 0.0, "isotope": "45Sc", "quadrupole_coupling_size_MHz": 12.5, "highest_NQR_line_MHz": 2.67}, "Bi": {"Vzz_1e21_V_per_m2": 0.38, "asymmetry": 0.0, "Vzz_axis": "along c", "isotope": "209Bi", "quadrupole_coupling_size_MHz": 3.91, "highest_NQR_line_MHz": 0.651}}}, "ground_state": {"method": "r²SCAN+rVV10", "program": "dft", "energy_above_hull_meV_per_atom": 0, "magnetic_order": "none"}, "notes_on_the_results": {"notes": ["At Bi, a coarser mesh of k-points changes the gradient by 14%.", "By Löwdin's projections, Bi's p orbital along the axis of Vzz holds 1.36 electrons, and the two across it 1.33 each on average. These counts move charge from anions to cations, so they compare only between sites with like neighbours, and to about 0.03 electron. In our tests an imbalance of under 0.2 electron followed the gradient poorly.", "At Sc, a coarser mesh of k-points may change the gradient by up to a quarter, or by 0.04 × 10²¹ V/m² where it is small."]}, "run_times": {"this_property": ["r²SCAN+rVV10 single point with electric field gradients (4 atoms, 10,816 k-points, 800 eV cutoff): 24 s on 16 vCPUs (AMD EPYC).", "r²SCAN+rVV10 single point with electric field gradients (4 atoms, 4,332 k-points, 800 eV cutoff): 31 s on 4 vCPUs (AMD EPYC).", "r²SCAN+rVV10 single point (4 atoms, 2,560 k-points): 19 s on 4 vCPUs (AMD EPYC).", "Together these used 9.7 vCPU-minutes."]}}